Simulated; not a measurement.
{"material": "Au on ZnTe(110)", "family": "semiconductors under one contact", "design": {"semiconductor": "ZnTe", "face": "(110)", "contact": "Au"}, "name": "Au on ZnTe(110)", "semiconductor": "ZnTe", "semiconductor_face": "(110)", "contact": "Au", "contact_structure": "fcc", "contact_space_group": "Fm-3m", "spin": "none, so any magnetic order is left out", "terminating_element": null, "segregated_element": null, "method": "Periodic cells of alternating semiconductor and contact, each with two interfaces and its own orientation of the contact, which takes the strain. The learned potential PET-MAD chose each cell's endings and arrangement. Our DFT code then relaxed all but the semiconductor's middle in r²SCAN (PAW, 480 eV). A barrier joins r²SCAN's Fermi level to the bulk's HSE06 band edges through the electrostatic potential in that middle, with spin–orbit coupling in the valence edge. It and the interface energy are means of the cell's two interfaces. The interface energy is against the bulk semiconductor and the strained contact, whose strain energy is the learned potential's, at the chemical potentials given, and against the pure element for any added atoms. A relaxation has settled once its forces are under 0.12 eV/Å and the next step promises under 0.03 eV, or once they are under 0.35 eV/Å and two steps have gained under 0.03 eV.", "check_against_measurements": {"summary": "The calculated electron barriers were compared with 84 published values, for cleanly laid metals and a few silicides on 16 semiconductors, and their difference between two semiconductors under one contact was 0.42 eV off (root mean square), or 0.38 eV without two partly finished cases. Diamond, SiC, GaN and ZnO were then set aside, as their barriers had been 0.6 to 1.2 eV off in separate checks of changing the contact, and on the other eleven it was 0.30 eV off, against 0.58 eV for predicting none, with barriers that were 0.16 eV too low on average, and nearly 0.4 eV on ZnS, ZnTe and CdTe. The difference between two contacts on one III–V crystal was worse than predicting none, and so was that between two nitrides or other such compounds on Si or Ge. On Ge, counting a later comparison, six of the seven contacts that were calculated under 0.35 eV measure 0.49 to 0.60. The ordered alloys, InAs, GaSb, AlSb, AlP, BP, BAs, BeTe, CdSe, the polar faces of CdS, compound contacts on any of these but Si and Ge, hole barriers, interface energies and the effect of changing the face are unchecked.", "properties": {"electron barrier": {"bar": "missed, with an error in a change of 0.42 eV, against a bar of 0.40 and 1.50 for predicting no change, once two partly finished cases are counted", "least_change_taken_as_resolved": "0.45 eV"}}, "failed": {"a barrier's change between two contacts on one III–V crystal": "an error in a change of 0.22 eV, against a bar of 0.40 and 0.17 for predicting no change", "a barrier's change between two nitrides or other such compounds on Si or Ge": "an error in a change of 0.36 eV, against a bar of 0.40 and 0.26 for predicting no change"}}, "notes": ["every interface is clean and at 0 K; the search lets the outer 3 to 4 Å of each crystal mix, which for a reactive metal can take up most or all of the contact, as that may be only 11 Å thick", "the search is short and can miss the lowest arrangement, and the barriers have no image lowering or band bending", "the k-mesh is shifted to leave out the zone's centre, so states at a band's very edge aren't sampled; a negative barrier means that the Fermi level lies in the band, and its size is rough", "VASP supplied the band edges' small steps from the k-mesh to the true extrema, and the spin–orbit shift"], "electron_barrier_eV": 1.2, "hole_barrier_eV": 0.76, "hse06_band_gap_eV": 1.96, "interface_energy_J_per_m2": 0.69, "values_are": "means over the cells", "cells_without_a_result": 0, "barrier_standard_error_eV": 0.07, "barrier_standard_error_is": "from the 0.14 eV by which such a contact's cells usually scatter", "chemical_potentials_against_the_elements_eV": {"Zn": -0.57, "Te": -0.57, "Au": 0.0}, "cells": [{"contact_face": "(111)", "contact_strains_percent": [2.2, -4.2], "area_angstrom2": 79.3, "formula": "Au66Te36Zn36", "electron_barrier_eV": 1.1, "hole_barrier_eV": 0.86, "interface_energy_J_per_m2": 0.66, "k_mesh": [4, 4, 1], "largest_force_eV_per_angstrom": 0.029, "relaxation_settled": true, "thickest_mixed_layer_angstrom": 0.0, "contact_atoms": 66, "contact_atoms_over_3.6_angstrom_from_the_semiconductors": 44, "structure_from_the_learned_potential": {"lattice_angstrom": [[4.324, 6.115, 0.0], [-8.647, 6.115, 0.0], [-1.101, 2.844, 40.737]], "species": ["Au", "Au", "Au", "Au", "Au", "Au", "Au", "Au", "Au", "Au", "Au", "Au", "Au", "Au", "Au", "Au", "Au", "Au", "Au", "Au", "Au", "Au", "Zn", "Zn", "Zn", "Te", "Te", "Te", "Te", "Te", "Te", "Zn", "Zn", "Zn", "Zn", "Zn", "Zn", "Te", "Te", "Te", "Te", "Te", "Te", "Zn", "Zn", "Zn", "Te", "Te", "Te", "Zn", "Zn", "Zn", "Te", "Te", "Te", "Zn", "Zn", "Zn", "Te", "Te", "Te", "Zn", "Zn", "Zn", "Te", "Te", "Te", "Zn", "Zn", "Zn", "Te", "Te", "Te", "Zn", "Zn", "Zn", "Te", "Te", "Te", "Zn", "Zn", "Zn", "Zn", "Zn", "Zn", "Te", "Te", "Te", "Te", "Te", "Te", "Zn", "Zn", "Zn", "Au", "Au", "Au", "Au", "Au", "Au", "Au", "Au", "Au", "Au", "Au", "Au", "Au", "Au", "Au", "Au", "Au", "Au", "Au", "Au", "Au", "Au", "Au", "Au", "Au", "Au", "Au", "Au", "Au", "Au", "Au", "Au", "Au", "Au", "Au", "Au", "Au", "Au", "Au", "Au", "Au", "Au", "Au", "Au"], "cartesian_positions_angstrom": [[-0.804, 5.612, -16.748], [-5.928, 5.045, -16.75], [-3.527, 6.724, -16.753], [-6.301, 7.841, -16.745], [1.572, 7.272, -16.733], [-0.011, 0.06, -16.731], [-1.185, 8.422, -16.719], [1.956, 4.483, -16.675], [-3.142, 3.928, -16.681], [-0.412, 2.854, -16.654], [-3.95, 9.494, -16.628], [-5.213, 6.535, -14.442], [-0.151, 7.145, -14.394], [0.612, 1.613, -14.324], [-2.842, 8.327, -14.289], [2.642, 5.926, -14.283], [-2.128, 2.688, -14.238], [-2.493, 5.431, -14.235], [-3.332, 11.035, -14.148], [-5.66, 9.317, -14.137], [0.221, 4.4, -14.095], [-4.836, 3.848, -14.081], [-4.296, 5.758, -12.102], [-4.332, 12.234, -12.021], [-0.002, 5.978, -11.982], [-6.39, 7.678, -11.838], [-2.227, 7.523, -11.721], [2.128, 7.65, -11.719], [-4.304, 10.742, -9.792], [-4.354, 4.547, -9.748], [0.006, 4.568, -9.746], [-6.449, 9.233, -9.668], [-2.196, 9.186, -9.651], [-2.166, 3.108, -9.59], [-4.308, 12.218, -7.578], [-4.335, 6.102, -7.575], [-0.002, 6.104, -7.569], [-6.48, 7.644, -7.567], [-2.172, 7.618, -7.545], [2.166, 7.615, -7.529], [-4.324, 4.586, -5.405], [-4.324, 10.701, -5.405], [0.0, 4.586, -5.405], [-2.162, 9.172, -5.405], [-6.486, 9.172, -5.405], [-2.162, 3.057, -5.405], [-2.162, 7.643, -3.243], [-6.486, 7.643, -3.243], [-2.162, 1.529, -3.243], [-4.324, 6.115, -3.243], [-8.647, 6.115, -3.243], [0.0, 6.115, -3.243], [-4.324, 4.586, -1.081], [-4.324, 10.701, -1.081], [0.0, 4.586, -1.081], [-2.162, 9.172, -1.081], [-6.486, 9.172, -1.081], [-2.162, 3.057, -1.081], [-2.162, 7.643, 1.081], [-6.486, 7.643, 1.081], [-2.162, 1.529, 1.081], [-4.324, 6.115, 1.081], [-8.647, 6.115, 1.081], [0.0, 6.115, 1.081], [-4.324, 4.586, 3.243], [-4.324, 10.701, 3.243], [0.0, 4.586, 3.243], [-2.162, 9.172, 3.243], [-6.486, 9.172, 3.243], [-2.162, 3.057, 3.243], [-2.162, 7.643, 5.405], [-6.486, 7.643, 5.405], [-2.162, 1.529, 5.405], [-4.324, 6.115, 5.405], [-8.647, 6.115, 5.405], [0.0, 6.115, 5.405], [0.009, 4.554, 7.527], [-4.33, 4.556, 7.54], [-4.315, 10.699, 7.569], [-2.158, 3.044, 7.572], [-2.17, 9.159, 7.575], [-6.467, 9.158, 7.582], [0.01, 6.158, 9.592], [-4.352, 6.129, 9.638], [-8.607, 6.17, 9.674], [-2.182, 7.594, 9.735], [2.176, 7.624, 9.748], [-6.463, 7.678, 9.793], [-4.39, 4.469, 11.709], [-0.018, 4.585, 11.719], [-4.222, 10.717, 11.84], [-2.178, 2.928, 11.982], [-6.482, 9.147, 12.039], [-2.115, 8.804, 12.081], [-2.592, 6.926, 14.061], [-1.855, 1.367, 14.094], [-7.74, 6.288, 14.127], [-5.424, 7.986, 14.16], [0.13, 5.783, 14.217], [-0.265, 8.517, 14.222], [-4.91, 5.285, 14.288], [0.548, 2.894, 14.286], [2.853, 4.697, 14.328], [-2.216, 4.117, 14.389], [-2.971, 9.614, 14.429], [0.807, 7.264, 16.645], [-4.293, 6.734, 16.66], [3.557, 6.183, 16.679], [-6.641, 5.079, 16.693], [-1.548, 5.631, 16.696], [-7.062, 7.817, 16.692], [1.214, 4.504, 16.697], [-1.146, 2.829, 16.737], [-3.909, 3.942, 16.748], [-4.7, 9.502, 16.748], [-1.934, 8.389, 16.765], [-1.262, 9.908, 19.172], [-5.988, 6.567, 19.138], [-0.096, 1.554, 19.143], [-2.84, 2.664, 19.138], [-3.634, 8.222, 19.144], [-6.383, 9.342, 19.141], [-0.472, 4.347, 19.152], [-3.225, 5.457, 19.152], [-4.013, 11.017, 19.149], [1.875, 6.013, 19.143], [-0.869, 7.118, 19.146], [-4.925, 5.286, 21.588], [-5.31, 8.054, 21.586], [0.572, 3.06, 21.562], [-2.174, 4.171, 21.577], [-2.964, 9.731, 21.564], [2.933, 4.728, 21.575], [0.18, 5.844, 21.602], [-2.556, 6.945, 21.594], [-7.686, 6.394, 21.594], [-1.773, 1.383, 21.609], [-0.195, 8.613, 21.589]]}, "structure_relaxed_in_r2scan": {"lattice_angstrom": [[4.324, 6.115, 0.0], [-8.647, 6.115, 0.0], [-1.029, 2.927, 40.647]], "species": ["Au", "Au", "Au", "Au", "Au", "Au", "Au", "Au", "Au", "Au", "Au", "Au", "Au", "Au", "Au", "Au", "Au", "Au", "Au", "Au", "Au", "Au", "Zn", "Zn", "Zn", "Te", "Te", "Te", "Te", "Te", "Te", "Zn", "Zn", "Zn", "Zn", "Zn", "Zn", "Te", "Te", "Te", "Te", "Te", "Te", "Zn", "Zn", "Zn", "Te", "Te", "Te", "Zn", "Zn", "Zn", "Te", "Te", "Te", "Zn", "Zn", "Zn", "Te", "Te", "Te", "Zn", "Zn", "Zn", "Te", "Te", "Te", "Zn", "Zn", "Zn", "Te", "Te", "Te", "Zn", "Zn", "Zn", "Te", "Te", "Te", "Zn", "Zn", "Zn", "Zn", "Zn", "Zn", "Te", "Te", "Te", "Te", "Te", "Te", "Zn", "Zn", "Zn", "Au", "Au", "Au", "Au", "Au", "Au", "Au", "Au", "Au", "Au", "Au", "Au", "Au", "Au", "Au", "Au", "Au", "Au", "Au", "Au", "Au", "Au", "Au", "Au", "Au", "Au", "Au", "Au", "Au", "Au", "Au", "Au", "Au", "Au", "Au", "Au", "Au", "Au", "Au", "Au", "Au", "Au", "Au", "Au"], "cartesian_positions_angstrom": [[-0.823, 5.606, -16.731], [-5.955, 5.047, -16.735], [-3.529, 6.718, -16.728], [-6.309, 7.839, -16.718], [1.583, 7.264, -16.72], [-0.024, 0.05, -16.71], [-1.198, 8.417, -16.701], [1.927, 4.479, -16.66], [-3.163, 3.916, -16.662], [-0.428, 2.846, -16.631], [-3.968, 9.479, -16.62], [-5.206, 6.547, -14.422], [-0.12, 7.155, -14.415], [0.602, 1.619, -14.317], [-2.825, 8.322, -14.261], [2.644, 5.924, -14.242], [-2.117, 2.683, -14.195], [-2.479, 5.44, -14.219], [-3.327, 11.041, -14.173], [-5.662, 9.313, -14.134], [0.219, 4.412, -14.092], [-4.83, 3.849, -14.091], [-4.28, 5.75, -12.12], [-4.307, 12.254, -12.053], [0.006, 6.009, -12.009], [-6.382, 7.672, -11.82], [-2.225, 7.508, -11.702], [2.135, 7.643, -11.692], [-4.302, 10.761, -9.803], [-4.36, 4.554, -9.75], [0.009, 4.59, -9.754], [-6.45, 9.25, -9.686], [-2.203, 9.191, -9.663], [-2.16, 3.128, -9.603], [-4.305, 12.223, -7.592], [-4.337, 6.108, -7.588], [0.001, 6.108, -7.584], [-6.477, 7.658, -7.571], [-2.171, 7.626, -7.546], [2.169, 7.627, -7.534], [-4.324, 4.586, -5.405], [-4.324, 10.701, -5.405], [0.0, 4.586, -5.405], [-2.162, 9.172, -5.405], [-6.486, 9.172, -5.405], [-2.162, 3.057, -5.405], [-2.162, 7.643, -3.243], [-6.486, 7.643, -3.243], [-2.162, 1.529, -3.243], [-4.324, 6.115, -3.243], [-8.647, 6.115, -3.243], [0.0, 6.115, -3.243], [-4.324, 4.586, -1.081], [-4.324, 10.701, -1.081], [0.0, 4.586, -1.081], [-2.162, 9.172, -1.081], [-6.486, 9.172, -1.081], [-2.162, 3.057, -1.081], [-2.162, 7.643, 1.081], [-6.486, 7.643, 1.081], [-2.162, 1.529, 1.081], [-4.324, 6.115, 1.081], [-8.647, 6.115, 1.081], [0.0, 6.115, 1.081], [-4.324, 4.586, 3.243], [-4.324, 10.701, 3.243], [0.0, 4.586, 3.243], [-2.162, 9.172, 3.243], [-6.486, 9.172, 3.243], [-2.162, 3.057, 3.243], [-2.162, 7.643, 5.405], [-6.486, 7.643, 5.405], [-2.162, 1.529, 5.405], [-4.324, 6.115, 5.405], [-8.647, 6.115, 5.405], [0.0, 6.115, 5.405], [0.007, 4.566, 7.534], [-4.333, 4.564, 7.544], [-4.318, 10.711, 7.573], [-2.161, 3.046, 7.588], [-2.176, 9.163, 7.589], [-6.469, 9.16, 7.598], [0.002, 6.168, 9.613], [-4.369, 6.126, 9.663], [-8.622, 6.173, 9.702], [-2.199, 7.598, 9.741], [2.166, 7.638, 9.758], [-6.474, 7.688, 9.808], [-4.405, 4.45, 11.71], [-0.031, 4.568, 11.706], [-4.234, 10.696, 11.833], [-2.185, 2.954, 12.008], [-6.482, 9.154, 12.082], [-2.105, 8.778, 12.115], [-2.608, 6.911, 14.067], [-1.893, 1.35, 14.088], [-7.759, 6.256, 14.128], [-5.447, 7.967, 14.196], [0.117, 5.748, 14.19], [-0.283, 8.492, 14.22], [-4.887, 5.263, 14.291], [0.509, 2.857, 14.274], [2.827, 4.672, 14.34], [-2.221, 4.09, 14.43], [-2.977, 9.603, 14.432], [0.812, 7.249, 16.64], [-4.282, 6.714, 16.67], [3.553, 6.156, 16.682], [-6.653, 5.057, 16.688], [-1.551, 5.61, 16.698], [-7.069, 7.801, 16.699], [1.189, 4.488, 16.689], [-1.148, 2.802, 16.753], [-3.93, 3.918, 16.748], [-4.71, 9.48, 16.748], [-1.934, 8.371, 16.778], [-1.259, 9.907, 19.158], [-5.99, 6.562, 19.115], [-0.091, 1.542, 19.124], [-2.845, 2.658, 19.12], [-3.633, 8.21, 19.124], [-6.383, 9.339, 19.119], [-0.47, 4.339, 19.127], [-3.219, 5.454, 19.133], [-4.007, 11.008, 19.125], [1.868, 6.011, 19.125], [-0.864, 7.111, 19.13], [-4.904, 5.316, 21.541], [-5.277, 8.081, 21.552], [0.595, 3.089, 21.518], [-2.143, 4.196, 21.522], [-2.942, 9.758, 21.516], [2.954, 4.751, 21.515], [0.201, 5.872, 21.56], [-2.529, 6.969, 21.562], [-7.665, 6.423, 21.555], [-1.744, 1.406, 21.578], [-0.163, 8.645, 21.552]]}}, {"contact_face": "(111)", "contact_strains_percent": [2.2, -4.2], "area_angstrom2": 79.3, "formula": "Au66Te36Zn36", "electron_barrier_eV": 1.21, "hole_barrier_eV": 0.75, "interface_energy_J_per_m2": 0.7, "k_mesh": [4, 4, 1], "largest_force_eV_per_angstrom": 0.052, "relaxation_settled": true, "thickest_mixed_layer_angstrom": 0.0, "contact_atoms": 66, "contact_atoms_over_3.6_angstrom_from_the_semiconductors": 44, "structure_from_the_learned_potential": {"lattice_angstrom": [[4.324, 6.115, 0.0], [-8.647, 6.115, 0.0], [4.663, -0.666, 40.785]], "species": ["Au", "Au", "Au", "Au", "Au", "Au", "Au", "Au", "Au", "Au", "Au", "Au", "Au", "Au", "Au", "Au", "Au", "Au", "Au", "Au", "Au", "Au", "Zn", "Zn", "Te", "Zn", "Te", "Te", "Te", "Te", "Te", "Zn", "Zn", "Zn", "Zn", "Zn", "Zn", "Te", "Te", "Te", "Te", "Te", "Te", "Zn", "Zn", "Zn", "Te", "Te", "Te", "Zn", "Zn", "Zn", "Te", "Te", "Te", "Zn", "Zn", "Zn", "Te", "Te", "Te", "Zn", "Zn", "Zn", "Te", "Te", "Te", "Zn", "Zn", "Zn", "Te", "Te", "Te", "Zn", "Zn", "Zn", "Te", "Te", "Te", "Zn", "Zn", "Zn", "Zn", "Zn", "Zn", "Te", "Te", "Te", "Te", "Zn", "Te", "Te", "Zn", "Zn", "Au", "Au", "Au", "Au", "Au", "Au", "Au", "Au", "Au", "Au", "Au", "Au", "Au", "Au", "Au", "Au", "Au", "Au", "Au", "Au", "Au", "Au", "Au", "Au", "Au", "Au", "Au", "Au", "Au", "Au", "Au", "Au", "Au", "Au", "Au", "Au", "Au", "Au", "Au", "Au", "Au", "Au", "Au", "Au"], "cartesian_positions_angstrom": [[-4.488, 5.492, -16.801], [-1.727, 6.045, -16.795], [-6.463, 7.694, -16.749], [1.02, 6.613, -16.738], [-2.918, 11.02, -16.714], [-3.72, 8.3, -16.717], [2.956, 4.38, -16.708], [0.215, 3.816, -16.724], [-2.533, 3.296, -16.706], [-0.956, 8.849, -16.71], [-0.565, 1.05, -16.698], [-3.351, 6.598, -14.45], [-0.534, 7.23, -14.395], [-2.142, 1.794, -14.354], [-6.073, 5.936, -14.315], [0.618, 2.158, -14.297], [-5.311, 8.878, -14.291], [-4.487, 11.557, -14.242], [1.417, 4.958, -14.205], [-2.522, 9.363, -14.125], [-1.281, 4.476, -14.124], [-4.069, 3.925, -14.085], [-4.383, 5.889, -12.106], [-0.049, 5.831, -12.101], [-2.189, 7.631, -11.839], [-8.563, 6.207, -11.816], [-6.4, 7.765, -11.801], [2.101, 7.488, -11.674], [-4.33, 4.594, -9.785], [-0.036, 4.564, -9.757], [-4.271, 10.712, -9.72], [-2.142, 9.188, -9.659], [-2.189, 3.081, -9.65], [2.182, 3.161, -9.619], [-4.326, 6.107, -7.58], [-0.006, 6.094, -7.577], [-4.31, 12.232, -7.554], [-2.158, 7.622, -7.554], [-6.477, 7.647, -7.553], [2.154, 7.618, -7.544], [-4.324, 4.586, -5.405], [-4.324, 10.701, -5.405], [0.0, 4.586, -5.405], [-2.162, 9.172, -5.405], [2.162, 3.057, -5.405], [-2.162, 3.057, -5.405], [-2.162, 7.643, -3.243], [-6.486, 7.643, -3.243], [-2.162, 1.529, -3.243], [-4.324, 6.115, -3.243], [0.0, 0.0, -3.243], [0.0, 6.115, -3.243], [-4.324, 4.586, -1.081], [-4.324, 10.701, -1.081], [0.0, 4.586, -1.081], [-2.162, 9.172, -1.081], [2.162, 3.057, -1.081], [-2.162, 3.057, -1.081], [-2.162, 7.643, 1.081], [-6.486, 7.643, 1.081], [-2.162, 1.529, 1.081], [-4.324, 6.115, 1.081], [0.0, 0.0, 1.081], [0.0, 6.115, 1.081], [-4.324, 4.586, 3.243], [-4.324, 10.701, 3.243], [0.0, 4.586, 3.243], [-2.162, 9.172, 3.243], [2.162, 3.057, 3.243], [-2.162, 3.057, 3.243], [-2.162, 7.643, 5.405], [-6.486, 7.643, 5.405], [-2.162, 1.529, 5.405], [-4.324, 6.115, 5.405], [0.0, 0.0, 5.405], [0.0, 6.115, 5.405], [-4.328, 10.678, 7.543], [0.009, 4.56, 7.55], [-4.315, 4.581, 7.555], [-2.15, 9.172, 7.555], [-6.484, 9.15, 7.578], [-2.16, 3.047, 7.583], [-4.308, 6.194, 9.634], [-0.022, 0.034, 9.64], [0.034, 6.133, 9.649], [-2.112, 7.632, 9.708], [-6.51, 7.619, 9.757], [-2.161, 1.545, 9.793], [-4.358, 10.557, 11.662], [-2.08, 9.231, 11.794], [-4.233, 4.674, 11.82], [0.003, 4.585, 11.832], [-6.497, 8.911, 12.084], [-2.168, 2.834, 12.131], [2.504, 7.002, 14.075], [-0.269, 6.338, 14.094], [0.964, 1.451, 14.111], [-4.985, 8.06, 14.208], [-2.239, 8.548, 14.248], [-5.771, 5.272, 14.279], [-3.043, 5.86, 14.285], [-4.206, 10.993, 14.336], [-3.82, 2.908, 14.355], [1.724, 4.193, 14.387], [-1.086, 3.57, 14.462], [-1.811, 6.939, 16.663], [-7.303, 5.864, 16.685], [-3.786, 9.203, 16.702], [0.927, 7.487, 16.719], [2.902, 5.33, 16.724], [-1.044, 9.747, 16.733], [-4.569, 6.433, 16.743], [-6.53, 8.643, 16.753], [-0.625, 1.943, 16.761], [0.14, 4.747, 16.776], [-2.628, 4.185, 16.78], [-0.633, 8.113, 19.148], [-1.417, 5.339, 19.185], [-2.201, 2.553, 19.182], [-2.586, 10.334, 19.173], [-3.371, 7.559, 19.15], [-4.165, 4.778, 19.191], [-0.222, 0.32, 19.157], [-5.33, 9.777, 19.182], [-6.127, 6.994, 19.158], [1.345, 5.891, 19.164], [0.56, 3.106, 19.199], [-2.191, 8.687, 21.606], [-2.985, 5.911, 21.628], [-3.767, 3.134, 21.622], [-4.144, 10.909, 21.611], [-4.941, 8.127, 21.604], [-5.726, 5.356, 21.636], [2.518, 7.033, 21.599], [1.75, 4.235, 21.602], [0.953, 1.46, 21.605], [-0.231, 6.484, 21.588], [-1.011, 3.683, 21.615]]}, "structure_relaxed_in_r2scan": {"lattice_angstrom": [[4.324, 6.115, 0.0], [-8.647, 6.115, 0.0], [4.744, -0.672, 40.709]], "species": ["Au", "Au", "Au", "Au", "Au", "Au", "Au", "Au", "Au", "Au", "Au", "Au", "Au", "Au", "Au", "Au", "Au", "Au", "Au", "Au", "Au", "Au", "Zn", "Zn", "Te", "Zn", "Te", "Te", "Te", "Te", "Te", "Zn", "Zn", "Zn", "Zn", "Zn", "Zn", "Te", "Te", "Te", "Te", "Te", "Te", "Zn", "Zn", "Zn", "Te", "Te", "Te", "Zn", "Zn", "Zn", "Te", "Te", "Te", "Zn", "Zn", "Zn", "Te", "Te", "Te", "Zn", "Zn", "Zn", "Te", "Te", "Te", "Zn", "Zn", "Zn", "Te", "Te", "Te", "Zn", "Zn", "Zn", "Te", "Te", "Te", "Zn", "Zn", "Zn", "Zn", "Zn", "Zn", "Te", "Te", "Te", "Te", "Zn", "Te", "Te", "Zn", "Zn", "Au", "Au", "Au", "Au", "Au", "Au", "Au", "Au", "Au", "Au", "Au", "Au", "Au", "Au", "Au", "Au", "Au", "Au", "Au", "Au", "Au", "Au", "Au", "Au", "Au", "Au", "Au", "Au", "Au", "Au", "Au", "Au", "Au", "Au", "Au", "Au", "Au", "Au", "Au", "Au", "Au", "Au", "Au", "Au"], "cartesian_positions_angstrom": [[-4.498, 5.507, -16.795], [-1.73, 6.056, -16.783], [-6.456, 7.704, -16.724], [1.02, 6.624, -16.729], [-2.923, 11.034, -16.726], [-3.714, 8.31, -16.703], [2.95, 4.383, -16.692], [0.212, 3.823, -16.708], [-2.537, 3.297, -16.692], [-0.964, 8.858, -16.699], [-0.565, 1.061, -16.685], [-3.317, 6.61, -14.45], [-0.503, 7.28, -14.395], [-2.116, 1.814, -14.323], [-6.054, 5.928, -14.333], [0.635, 2.182, -14.298], [-5.286, 8.862, -14.267], [-4.457, 11.549, -14.259], [1.446, 4.976, -14.208], [-2.511, 9.371, -14.059], [-1.25, 4.511, -14.134], [-4.05, 3.932, -14.089], [-4.388, 5.843, -12.145], [-0.05, 5.85, -12.124], [-2.203, 7.599, -11.817], [-8.58, 6.177, -11.828], [-6.419, 7.711, -11.795], [2.104, 7.466, -11.654], [-4.337, 4.59, -9.783], [-0.043, 4.565, -9.768], [-4.286, 10.701, -9.717], [-2.147, 9.183, -9.674], [-2.193, 3.077, -9.668], [2.164, 3.144, -9.65], [-4.332, 6.106, -7.594], [-0.008, 6.092, -7.595], [-4.317, 12.235, -7.568], [-2.161, 7.623, -7.553], [-6.481, 7.651, -7.556], [2.15, 7.626, -7.545], [-4.324, 4.586, -5.405], [-4.324, 10.701, -5.405], [0.0, 4.586, -5.405], [-2.162, 9.172, -5.405], [2.162, 3.057, -5.405], [-2.162, 3.057, -5.405], [-2.162, 7.643, -3.243], [-6.486, 7.643, -3.243], [-2.162, 1.529, -3.243], [-4.324, 6.115, -3.243], [0.0, 0.0, -3.243], [0.0, 6.115, -3.243], [-4.324, 4.586, -1.081], [-4.324, 10.701, -1.081], [0.0, 4.586, -1.081], [-2.162, 9.172, -1.081], [2.162, 3.057, -1.081], [-2.162, 3.057, -1.081], [-2.162, 7.643, 1.081], [-6.486, 7.643, 1.081], [-2.162, 1.529, 1.081], [-4.324, 6.115, 1.081], [0.0, 0.0, 1.081], [0.0, 6.115, 1.081], [-4.324, 4.586, 3.243], [-4.324, 10.701, 3.243], [0.0, 4.586, 3.243], [-2.162, 9.172, 3.243], [2.162, 3.057, 3.243], [-2.162, 3.057, 3.243], [-2.162, 7.643, 5.405], [-6.486, 7.643, 5.405], [-2.162, 1.529, 5.405], [-4.324, 6.115, 5.405], [0.0, 0.0, 5.405], [0.0, 6.115, 5.405], [-4.328, 10.693, 7.546], [0.012, 4.577, 7.554], [-4.312, 4.599, 7.562], [-2.151, 9.185, 7.567], [-6.484, 9.155, 7.592], [-2.158, 3.058, 7.593], [-4.313, 6.212, 9.654], [-0.015, 0.043, 9.66], [0.038, 6.146, 9.668], [-2.111, 7.654, 9.72], [-6.511, 7.644, 9.772], [-2.155, 1.562, 9.794], [-4.352, 10.554, 11.648], [-2.078, 9.241, 11.836], [-4.234, 4.668, 11.804], [-0.002, 4.598, 11.816], [-6.509, 8.949, 12.127], [-2.15, 2.831, 12.157], [2.481, 6.998, 14.065], [-0.288, 6.315, 14.084], [0.939, 1.477, 14.126], [-5.011, 8.06, 14.225], [-2.264, 8.528, 14.282], [-5.805, 5.261, 14.254], [-3.068, 5.82, 14.275], [-4.232, 10.999, 14.313], [-3.856, 2.884, 14.342], [1.708, 4.209, 14.439], [-1.119, 3.558, 14.478], [-1.824, 6.925, 16.672], [-7.324, 5.852, 16.681], [-3.815, 9.195, 16.703], [0.916, 7.481, 16.731], [2.885, 5.323, 16.741], [-1.066, 9.753, 16.723], [-4.588, 6.421, 16.726], [-6.555, 8.625, 16.765], [-0.64, 1.933, 16.779], [0.108, 4.746, 16.768], [-2.663, 4.189, 16.783], [-0.647, 8.108, 19.116], [-1.421, 5.328, 19.186], [-2.208, 2.549, 19.161], [-2.586, 10.321, 19.159], [-3.376, 7.547, 19.123], [-4.171, 4.77, 19.185], [-0.231, 0.3, 19.15], [-5.333, 9.766, 19.163], [-6.133, 6.974, 19.143], [1.338, 5.879, 19.16], [0.561, 3.102, 19.169], [-2.17, 8.682, 21.573], [-2.956, 5.916, 21.592], [-3.748, 3.131, 21.585], [-4.112, 10.901, 21.574], [-4.922, 8.126, 21.555], [-5.691, 5.356, 21.603], [2.544, 7.034, 21.557], [1.777, 4.228, 21.569], [0.973, 1.46, 21.557], [-0.207, 6.49, 21.539], [-0.98, 3.678, 21.572]]}}, {"contact_face": "(111)", "contact_strains_percent": [-1.1, -3.1], "area_angstrom2": 105.8, "formula": "Au90Te48Zn48", "electron_barrier_eV": 1.24, "hole_barrier_eV": 0.72, "interface_energy_J_per_m2": 0.65, "k_mesh": [4, 2, 1], "largest_force_eV_per_angstrom": 0.034, "relaxation_settled": true, "thickest_mixed_layer_angstrom": 0.0, "contact_atoms": 90, "contact_atoms_over_3.6_angstrom_from_the_semiconductors": 62, "structure_from_the_learned_potential": {"lattice_angstrom": [[-8.647, 0.0, 0.0], [-4.324, -12.229, 0.0], [2.138, -4.74, 41.111]], "species": ["Au", "Au", "Au", "Au", "Au", "Au", "Au", "Au", "Au", "Au", "Au", "Au", "Au", "Au", "Au", "Au", "Au", "Au", "Au", "Au", "Au", "Au", "Au", "Au", "Au", "Au", "Au", "Au", "Au", "Au", "Zn", "Zn", "Zn", "Te", "Te", "Zn", "Te", "Te", "Te", "Te", "Te", "Te", "Zn", "Zn", "Zn", "Zn", "Zn", "Zn", "Zn", "Zn", "Te", "Te", "Te", "Te", "Te", "Te", "Te", "Te", "Zn", "Zn", "Zn", "Zn", "Te", "Te", "Te", "Te", "Zn", "Zn", "Zn", "Zn", "Te", "Te", "Te", "Te", "Zn", "Zn", "Zn", "Zn", "Te", "Te", "Te", "Te", "Zn", "Zn", "Zn", "Zn", "Te", "Te", "Te", "Te", "Zn", "Zn", "Zn", "Zn", "Te", "Te", "Te", "Te", "Zn", "Zn", "Zn", "Zn", "Te", "Te", "Te", "Te", "Zn", "Zn", "Zn", "Zn", "Zn", "Zn", "Zn", "Zn", "Te", "Te", "Te", "Te", "Te", "Te", "Zn", "Te", "Te", "Zn", "Zn", "Zn", "Au", "Au", "Au", "Au", "Au", "Au", "Au", "Au", "Au", "Au", "Au", "Au", "Au", "Au", "Au", "Au", "Au", "Au", "Au", "Au", "Au", "Au", "Au", "Au", "Au", "Au", "Au", "Au", "Au", "Au", "Au", "Au", "Au", "Au", "Au", "Au", "Au", "Au", "Au", "Au", "Au", "Au", "Au", "Au", "Au", "Au", "Au", "Au", "Au", "Au", "Au", "Au", "Au", "Au", "Au", "Au", "Au", "Au", "Au", "Au"], "cartesian_positions_angstrom": [[-4.324, -7.134, -16.941], [-8.649, -4.654, -16.915], [-5.767, -4.66, -16.894], [-2.883, -4.659, -16.894], [-4.324, -11.992, -16.849], [-10.092, -7.125, -16.876], [-7.178, -2.209, -16.792], [-1.469, -2.209, -16.798], [-7.205, -7.124, -16.877], [-5.779, -9.541, -16.836], [-11.518, -9.541, -16.833], [-10.083, -11.997, -16.764], [-7.213, -11.997, -16.767], [-8.649, -9.549, -16.702], [-4.324, -2.242, -16.639], [-4.329, -5.517, -14.562], [-7.237, -5.518, -14.52], [-10.071, -5.518, -14.521], [-4.328, -10.348, -14.44], [-8.652, -3.017, -14.403], [-10.107, -10.303, -14.342], [-7.202, -10.304, -14.347], [-7.236, -0.622, -14.262], [-1.422, -0.62, -14.268], [-4.329, -0.622, -14.226], [-2.883, -3.044, -14.165], [-5.775, -3.045, -14.162], [-5.735, -7.895, -14.151], [-2.923, -7.894, -14.14], [-8.652, -7.896, -14.095], [-8.654, -6.074, -12.123], [-4.334, -6.42, -12.098], [-8.656, -0.093, -12.048], [-6.393, -4.57, -11.822], [-2.265, -4.569, -11.822], [-4.33, -0.034, -11.731], [-6.496, -10.735, -11.702], [-10.81, -10.737, -11.7], [-8.649, -7.564, -9.838], [-8.649, -1.533, -9.787], [-4.325, -7.645, -9.75], [-4.324, -1.602, -9.663], [-6.514, -3.045, -9.645], [-2.132, -3.046, -9.645], [-10.783, -9.079, -9.632], [-6.512, -9.08, -9.633], [-8.647, -0.013, -7.59], [-8.648, -6.138, -7.585], [-4.325, -6.112, -7.57], [-4.323, -0.002, -7.552], [-6.49, -10.703, -7.559], [-10.804, -10.702, -7.559], [-6.498, -4.61, -7.542], [-2.153, -4.61, -7.542], [-8.647, -7.643, -5.405], [-4.324, -7.643, -5.405], [-4.324, -1.529, -5.405], [-8.647, -1.529, -5.405], [-6.486, -3.057, -5.405], [-2.162, -3.057, -5.405], [-6.486, -9.172, -5.405], [-10.809, -9.172, -5.405], [-6.486, -4.586, -3.243], [-2.162, -4.586, -3.243], [-6.486, -10.701, -3.243], [-10.809, -10.701, -3.243], [-8.647, -12.229, -3.243], [-4.324, -12.229, -3.243], [-4.324, -6.115, -3.243], [-8.647, -6.115, -3.243], [-4.324, -1.529, -1.081], [-8.647, -1.529, -1.081], [-4.324, -7.643, -1.081], [-8.647, -7.643, -1.081], [-6.486, -9.172, -1.081], [-10.809, -9.172, -1.081], [-2.162, -3.057, -1.081], [-6.486, -3.057, -1.081], [-6.486, -10.701, 1.081], [-10.809, -10.701, 1.081], [-2.162, -4.586, 1.081], [-6.486, -4.586, 1.081], [-4.324, -6.115, 1.081], [-8.647, -6.115, 1.081], [-4.324, -12.229, 1.081], [-8.647, -12.229, 1.081], [-4.324, -7.643, 3.243], [-8.647, -7.643, 3.243], [-8.647, -1.529, 3.243], [-4.324, -1.529, 3.243], [-2.162, -3.057, 3.243], [-6.486, -3.057, 3.243], [-10.809, -9.172, 3.243], [-6.486, -9.172, 3.243], [-2.162, -4.586, 5.405], [-6.486, -4.586, 5.405], [-10.809, -10.701, 5.405], [-6.486, -10.701, 5.405], [-4.324, -12.229, 5.405], [-8.647, -12.229, 5.405], [-8.647, -6.115, 5.405], [-4.324, -6.115, 5.405], [-8.636, -7.669, 7.541], [-4.333, -7.669, 7.542], [-8.65, -1.531, 7.558], [-4.319, -1.532, 7.558], [-2.16, -3.059, 7.552], [-10.808, -9.169, 7.571], [-6.484, -9.196, 7.585], [-6.485, -3.072, 7.594], [-8.609, -6.105, 9.644], [-4.351, -12.139, 9.632], [-4.352, -6.106, 9.648], [-8.616, -12.143, 9.635], [-2.157, -4.671, 9.652], [-10.807, -10.712, 9.741], [-6.482, -4.59, 9.79], [-6.487, -10.621, 9.835], [-4.308, -1.586, 11.69], [-8.656, -1.579, 11.69], [-2.154, -3.118, 11.731], [-8.751, -7.622, 11.827], [-4.223, -7.625, 11.832], [-6.487, -3.154, 12.057], [-10.813, -9.485, 12.081], [-6.489, -9.119, 12.113], [-6.501, -10.942, 14.082], [-12.235, -10.946, 14.121], [-9.417, -10.945, 14.114], [-9.373, -6.091, 14.204], [-3.63, -6.092, 14.21], [-2.177, -3.687, 14.23], [-7.918, -3.681, 14.266], [-5.085, -3.682, 14.271], [-0.725, -1.126, 14.32], [-3.63, -1.125, 14.324], [-6.5, -6.066, 14.482], [-6.5, -1.172, 14.411], [-7.917, -8.556, 14.518], [-5.088, -8.557, 14.518], [-10.826, -8.559, 14.529], [-7.941, -11.807, 16.72], [-5.056, -11.808, 16.72], [-2.175, -2.016, 16.711], [-3.618, -4.481, 16.729], [-9.378, -4.482, 16.728], [-10.822, -6.895, 16.813], [-10.823, -11.808, 16.808], [-7.951, -2.034, 16.819], [-5.048, -2.034, 16.818], [-7.953, -6.91, 16.919], [-5.045, -6.909, 16.917], [-6.5, -9.375, 16.89], [-6.499, -4.464, 16.924], [-9.378, -9.379, 16.903], [-3.622, -9.379, 16.904], [-2.178, -5.306, 19.293], [-5.045, -5.304, 19.359], [-3.612, -7.739, 19.372], [-7.958, -5.303, 19.358], [-6.502, -7.741, 19.388], [-5.066, -10.213, 19.283], [-9.392, -7.74, 19.372], [-7.938, -10.213, 19.282], [-2.178, -0.432, 19.263], [-10.826, -10.209, 19.296], [-5.049, -0.43, 19.287], [-3.606, -2.868, 19.259], [-7.954, -0.43, 19.286], [-6.502, -2.857, 19.321], [-9.398, -2.868, 19.259], [-3.608, -6.128, 21.882], [-6.506, -6.127, 21.856], [-5.061, -8.576, 21.799], [-9.405, -6.127, 21.878], [-7.953, -8.576, 21.798], [-6.507, -11.033, 21.731], [-10.83, -8.573, 21.81], [-9.384, -11.034, 21.721], [-3.611, -1.254, 21.807], [-12.276, -11.033, 21.721], [-6.506, -1.26, 21.775], [-5.049, -3.691, 21.79], [-0.755, -1.254, 21.805], [-7.964, -3.69, 21.788], [-2.183, -3.689, 21.798]]}, "structure_relaxed_in_r2scan": {"lattice_angstrom": [[-8.647, 0.0, 0.0], [-4.324, -12.229, 0.0], [2.165, -4.752, 41.054]], "species": ["Au", "Au", "Au", "Au", "Au", "Au", "Au", "Au", "Au", "Au", "Au", "Au", "Au", "Au", "Au", "Au", "Au", "Au", "Au", "Au", "Au", "Au", "Au", "Au", "Au", "Au", "Au", "Au", "Au", "Au", "Zn", "Zn", "Zn", "Te", "Te", "Zn", "Te", "Te", "Te", "Te", "Te", "Te", "Zn", "Zn", "Zn", "Zn", "Zn", "Zn", "Zn", "Zn", "Te", "Te", "Te", "Te", "Te", "Te", "Te", "Te", "Zn", "Zn", "Zn", "Zn", "Te", "Te", "Te", "Te", "Zn", "Zn", "Zn", "Zn", "Te", "Te", "Te", "Te", "Zn", "Zn", "Zn", "Zn", "Te", "Te", "Te", "Te", "Zn", "Zn", "Zn", "Zn", "Te", "Te", "Te", "Te", "Zn", "Zn", "Zn", "Zn", "Te", "Te", "Te", "Te", "Zn", "Zn", "Zn", "Zn", "Te", "Te", "Te", "Te", "Zn", "Zn", "Zn", "Zn", "Zn", "Zn", "Zn", "Zn", "Te", "Te", "Te", "Te", "Te", "Te", "Zn", "Te", "Te", "Zn", "Zn", "Zn", "Au", "Au", "Au", "Au", "Au", "Au", "Au", "Au", "Au", "Au", "Au", "Au", "Au", "Au", "Au", "Au", "Au", "Au", "Au", "Au", "Au", "Au", "Au", "Au", "Au", "Au", "Au", "Au", "Au", "Au", "Au", "Au", "Au", "Au", "Au", "Au", "Au", "Au", "Au", "Au", "Au", "Au", "Au", "Au", "Au", "Au", "Au", "Au", "Au", "Au", "Au", "Au", "Au", "Au", "Au", "Au", "Au", "Au", "Au", "Au"], "cartesian_positions_angstrom": [[-4.326, -7.138, -16.95], [-8.648, -4.639, -16.887], [-5.77, -4.654, -16.886], [-2.877, -4.653, -16.884], [-4.324, -11.986, -16.845], [-10.1, -7.118, -16.86], [-7.176, -2.198, -16.793], [-1.472, -2.201, -16.792], [-7.202, -7.119, -16.865], [-5.783, -9.543, -16.831], [-11.515, -9.545, -16.833], [-10.087, -11.99, -16.749], [-7.209, -11.991, -16.748], [-8.652, -9.551, -16.686], [-4.327, -2.246, -16.643], [-4.321, -5.507, -14.601], [-7.209, -5.504, -14.494], [-10.077, -5.507, -14.486], [-4.319, -10.349, -14.464], [-8.646, -3.024, -14.412], [-10.113, -10.312, -14.304], [-7.177, -10.308, -14.312], [-7.231, -0.625, -14.253], [-1.419, -0.623, -14.251], [-4.324, -0.62, -14.257], [-2.872, -3.038, -14.112], [-5.774, -3.033, -14.106], [-5.726, -7.888, -14.13], [-2.917, -7.889, -14.138], [-8.645, -7.89, -14.13], [-8.654, -6.09, -12.152], [-4.334, -6.439, -12.15], [-8.653, -0.065, -12.06], [-6.393, -4.606, -11.798], [-2.273, -4.606, -11.799], [-4.327, -0.068, -11.762], [-6.509, -10.763, -11.676], [-10.796, -10.767, -11.672], [-8.651, -7.56, -9.841], [-8.651, -1.528, -9.791], [-4.327, -7.644, -9.762], [-4.327, -1.609, -9.663], [-6.524, -3.048, -9.656], [-2.129, -3.049, -9.657], [-10.782, -9.081, -9.64], [-6.518, -9.08, -9.641], [-8.65, -0.01, -7.602], [-8.65, -6.139, -7.595], [-4.326, -6.115, -7.587], [-4.326, 0.003, -7.565], [-6.491, -10.702, -7.553], [-10.808, -10.702, -7.553], [-6.497, -4.611, -7.539], [-2.154, -4.612, -7.539], [-8.647, -7.643, -5.405], [-4.324, -7.643, -5.405], [-4.324, -1.529, -5.405], [-8.647, -1.529, -5.405], [-6.486, -3.057, -5.405], [-2.162, -3.057, -5.405], [-6.486, -9.172, -5.405], [-10.809, -9.172, -5.405], [-6.486, -4.586, -3.243], [-2.162, -4.586, -3.243], [-6.486, -10.701, -3.243], [-10.809, -10.701, -3.243], [-8.647, -12.229, -3.243], [-4.324, -12.229, -3.243], [-4.324, -6.115, -3.243], [-8.647, -6.115, -3.243], [-4.324, -1.529, -1.081], [-8.647, -1.529, -1.081], [-4.324, -7.643, -1.081], [-8.647, -7.643, -1.081], [-6.486, -9.172, -1.081], [-10.809, -9.172, -1.081], [-2.162, -3.057, -1.081], [-6.486, -3.057, -1.081], [-6.486, -10.701, 1.081], [-10.809, -10.701, 1.081], [-2.162, -4.586, 1.081], [-6.486, -4.586, 1.081], [-4.324, -6.115, 1.081], [-8.647, -6.115, 1.081], [-4.324, -12.229, 1.081], [-8.647, -12.229, 1.081], [-4.324, -7.643, 3.243], [-8.647, -7.643, 3.243], [-8.647, -1.529, 3.243], [-4.324, -1.529, 3.243], [-2.162, -3.057, 3.243], [-6.486, -3.057, 3.243], [-10.809, -9.172, 3.243], [-6.486, -9.172, 3.243], [-2.162, -4.586, 5.405], [-6.486, -4.586, 5.405], [-10.809, -10.701, 5.405], [-6.486, -10.701, 5.405], [-4.324, -12.229, 5.405], [-8.647, -12.229, 5.405], [-8.647, -6.115, 5.405], [-4.324, -6.115, 5.405], [-8.636, -7.666, 7.54], [-4.332, -7.665, 7.541], [-8.65, -1.521, 7.558], [-4.318, -1.521, 7.558], [-2.16, -3.048, 7.567], [-10.808, -9.171, 7.59], [-6.484, -9.195, 7.598], [-6.484, -3.061, 7.604], [-8.602, -6.095, 9.652], [-4.355, -12.13, 9.652], [-4.356, -6.093, 9.654], [-8.61, -12.131, 9.654], [-2.156, -4.658, 9.665], [-10.807, -10.694, 9.77], [-6.481, -4.571, 9.794], [-6.483, -10.602, 9.853], [-4.298, -1.599, 11.675], [-8.664, -1.596, 11.679], [-2.157, -3.141, 11.787], [-8.743, -7.626, 11.806], [-4.23, -7.624, 11.806], [-6.483, -3.123, 12.088], [-10.813, -9.444, 12.129], [-6.488, -9.108, 12.162], [-6.51, -10.938, 14.117], [-12.238, -10.948, 14.098], [-9.427, -10.948, 14.091], [-9.369, -6.1, 14.154], [-3.644, -6.102, 14.155], [-2.179, -3.701, 14.274], [-7.923, -3.688, 14.274], [-5.091, -3.69, 14.28], [-0.723, -1.126, 14.299], [-3.652, -1.126, 14.304], [-6.507, -6.088, 14.525], [-6.511, -1.169, 14.457], [-7.944, -8.566, 14.517], [-5.075, -8.57, 14.517], [-10.833, -8.579, 14.595], [-7.956, -11.817, 16.714], [-5.057, -11.817, 16.713], [-2.182, -2.018, 16.707], [-3.634, -4.493, 16.722], [-9.378, -4.49, 16.725], [-10.83, -6.9, 16.83], [-10.834, -11.81, 16.824], [-7.963, -2.039, 16.826], [-5.056, -2.038, 16.822], [-7.962, -6.914, 16.923], [-5.056, -6.915, 16.921], [-6.507, -9.379, 16.906], [-6.508, -4.464, 16.934], [-9.375, -9.38, 16.936], [-3.643, -9.38, 16.939], [-2.179, -5.306, 19.256], [-5.047, -5.309, 19.349], [-3.618, -7.738, 19.368], [-7.962, -5.314, 19.352], [-6.501, -7.748, 19.386], [-5.074, -10.23, 19.284], [-9.391, -7.741, 19.369], [-7.933, -10.23, 19.279], [-2.18, -0.436, 19.251], [-10.823, -10.22, 19.288], [-5.045, -0.433, 19.288], [-3.607, -2.872, 19.23], [-7.961, -0.434, 19.288], [-6.502, -2.858, 19.304], [-9.405, -2.873, 19.233], [-3.595, -6.123, 21.852], [-6.502, -6.125, 21.83], [-5.05, -8.579, 21.77], [-9.4, -6.123, 21.854], [-7.943, -8.579, 21.77], [-6.497, -11.037, 21.743], [-10.824, -8.574, 21.774], [-9.371, -11.03, 21.7], [-3.597, -1.263, 21.778], [-12.267, -11.035, 21.698], [-6.499, -1.275, 21.739], [-5.035, -3.695, 21.747], [-0.749, -1.266, 21.777], [-7.959, -3.696, 21.748], [-2.174, -3.695, 21.773]]}}, {"contact_face": "(100)", "contact_strains_percent": [4.8, -1.1], "area_angstrom2": 52.9, "formula": "Au40Te24Zn25", "electron_barrier_eV": 1.26, "hole_barrier_eV": 0.7, "interface_energy_J_per_m2": 0.74, "k_mesh": [4, 4, 1], "largest_force_eV_per_angstrom": 0.045, "relaxation_settled": true, "thickest_mixed_layer_angstrom": 0.2, "contact_atoms": 40, "contact_atoms_over_3.6_angstrom_from_the_semiconductors": 26, "structure_from_the_learned_potential": {"lattice_angstrom": [[0.0, 6.115, 0.0], [-8.647, 0.0, 0.0], [-3.54, -0.031, 40.404]], "species": ["Au", "Au", "Au", "Au", "Au", "Au", "Au", "Au", "Au", "Au", "Au", "Au", "Zn", "Zn", "Te", "Te", "Te", "Te", "Zn", "Zn", "Zn", "Zn", "Te", "Te", "Te", "Te", "Zn", "Zn", "Te", "Te", "Zn", "Zn", "Te", "Te", "Zn", "Zn", "Te", "Te", "Zn", "Zn", "Te", "Te", "Zn", "Zn", "Te", "Te", "Zn", "Zn", "Te", "Te", "Zn", "Zn", "Zn", "Zn", "Te", "Te", "Te", "Zn", "Te", "Zn", "Au", "Au", "Au", "Au", "Zn", "Au", "Au", "Au", "Au", "Au", "Au", "Au", "Au", "Au", "Au", "Au", "Au", "Au", "Au", "Au", "Au", "Au", "Au", "Au", "Au", "Au", "Au", "Au", "Au"], "cartesian_positions_angstrom": [[-7.171, 3.862, -16.295], [-1.43, 3.861, -16.292], [-4.299, 3.812, -16.238], [-7.17, 0.779, -16.215], [-1.433, 0.78, -16.212], [-4.301, 0.842, -16.176], [-8.625, 2.346, -14.313], [-8.627, 5.258, -14.238], [-5.726, 5.359, -14.201], [-2.881, 5.366, -14.192], [-5.76, 2.521, -14.193], [-2.84, 2.529, -14.19], [-4.326, 5.917, -12.044], [-8.656, 0.076, -11.898], [-6.429, 1.507, -11.78], [-2.23, 1.503, -11.771], [-8.647, 4.585, -9.772], [-4.325, 4.595, -9.744], [-6.467, 3.1, -9.656], [-2.179, 3.102, -9.651], [-0.001, 6.091, -7.579], [-4.324, 6.118, -7.569], [-2.156, 1.517, -7.551], [-6.494, 1.517, -7.552], [-4.324, 4.586, -5.405], [0.0, 4.586, -5.405], [-2.162, 3.057, -5.405], [-6.486, 3.057, -5.405], [-2.162, 1.529, -3.243], [-6.486, 1.529, -3.243], [0.0, 0.0, -3.243], [-4.324, 0.0, -3.243], [0.0, 4.586, -1.081], [-4.324, 4.586, -1.081], [-6.486, 3.057, -1.081], [-2.162, 3.057, -1.081], [-6.486, 1.529, 1.081], [-2.162, 1.529, 1.081], [-4.324, 0.0, 1.081], [0.0, 0.0, 1.081], [-4.324, 4.586, 3.243], [0.0, 4.586, 3.243], [-2.162, 3.057, 3.243], [-6.486, 3.057, 3.243], [-2.162, 1.529, 5.405], [-6.486, 1.529, 5.405], [0.0, 0.0, 5.405], [-4.324, 0.0, 5.405], [-4.334, 4.578, 7.555], [-8.639, 4.579, 7.564], [-2.16, 3.068, 7.562], [-6.489, 3.035, 7.579], [-4.301, 0.034, 9.672], [-0.018, 0.024, 9.688], [-2.154, 1.531, 9.721], [-6.491, 1.524, 9.771], [-4.28, 4.547, 11.784], [-6.516, 3.137, 11.865], [-0.057, 4.624, 11.881], [-2.134, 2.898, 11.976], [-0.624, 2.101, 14.024], [-3.532, 2.232, 14.089], [-3.436, 5.527, 14.125], [-6.4, 2.177, 14.181], [-0.641, 5.508, 14.327], [-7.846, 3.875, 15.964], [-2.044, 3.842, 16.002], [-4.961, 3.848, 16.028], [-7.817, 0.667, 16.065], [-4.972, 0.717, 16.123], [-2.076, 0.751, 16.132], [-6.398, 5.312, 18.08], [-3.516, 5.315, 18.112], [-0.627, 5.314, 18.117], [-6.407, 2.291, 18.063], [-3.503, 2.306, 18.11], [-0.639, 2.292, 18.072], [-4.965, 3.806, 20.126], [-2.069, 3.81, 20.137], [-7.833, 3.801, 20.118], [-4.962, 0.748, 20.109], [-2.072, 0.743, 20.112], [-7.834, 0.75, 20.099], [-3.516, 2.263, 22.137], [-0.634, 2.265, 22.131], [-6.398, 2.265, 22.133], [-3.518, 5.349, 22.135], [-0.614, 5.353, 22.157], [-6.415, 5.353, 22.16]]}, "structure_relaxed_in_r2scan": {"lattice_angstrom": [[0.0, 6.115, 0.0], [-8.647, 0.0, 0.0], [-3.624, -0.034, 40.296]], "species": ["Au", "Au", "Au", "Au", "Au", "Au", "Au", "Au", "Au", "Au", "Au", "Au", "Zn", "Zn", "Te", "Te", "Te", "Te", "Zn", "Zn", "Zn", "Zn", "Te", "Te", "Te", "Te", "Zn", "Zn", "Te", "Te", "Zn", "Zn", "Te", "Te", "Zn", "Zn", "Te", "Te", "Zn", "Zn", "Te", "Te", "Zn", "Zn", "Te", "Te", "Zn", "Zn", "Te", "Te", "Zn", "Zn", "Zn", "Zn", "Te", "Te", "Te", "Zn", "Te", "Zn", "Au", "Au", "Au", "Au", "Zn", "Au", "Au", "Au", "Au", "Au", "Au", "Au", "Au", "Au", "Au", "Au", "Au", "Au", "Au", "Au", "Au", "Au", "Au", "Au", "Au", "Au", "Au", "Au", "Au"], "cartesian_positions_angstrom": [[-7.158, 3.848, -16.289], [-1.388, 3.834, -16.293], [-4.28, 3.824, -16.225], [-7.15, 0.766, -16.181], [-1.403, 0.777, -16.181], [-4.274, 0.836, -16.136], [-8.607, 2.311, -14.275], [-8.631, 5.218, -14.266], [-5.723, 5.339, -14.174], [-2.865, 5.353, -14.171], [-5.732, 2.508, -14.187], [-2.81, 2.531, -14.184], [-4.346, 5.924, -12.048], [-8.707, 0.094, -11.965], [-6.459, 1.506, -11.798], [-2.283, 1.508, -11.754], [-8.668, 4.605, -9.799], [-4.345, 4.6, -9.737], [-6.496, 3.112, -9.682], [-2.193, 3.11, -9.659], [-0.007, 6.093, -7.595], [-4.334, 6.133, -7.572], [-2.16, 1.523, -7.551], [-6.506, 1.527, -7.563], [-4.324, 4.586, -5.405], [0.0, 4.586, -5.405], [-2.162, 3.057, -5.405], [-6.486, 3.057, -5.405], [-2.162, 1.529, -3.243], [-6.486, 1.529, -3.243], [0.0, 0.0, -3.243], [-4.324, 0.0, -3.243], [0.0, 4.586, -1.081], [-4.324, 4.586, -1.081], [-6.486, 3.057, -1.081], [-2.162, 3.057, -1.081], [-6.486, 1.529, 1.081], [-2.162, 1.529, 1.081], [-4.324, 0.0, 1.081], [0.0, 0.0, 1.081], [-4.324, 4.586, 3.243], [0.0, 4.586, 3.243], [-2.162, 3.057, 3.243], [-6.486, 3.057, 3.243], [-2.162, 1.529, 5.405], [-6.486, 1.529, 5.405], [0.0, 0.0, 5.405], [-4.324, 0.0, 5.405], [-4.323, 4.583, 7.56], [-8.626, 4.58, 7.561], [-2.152, 3.074, 7.57], [-6.475, 3.038, 7.59], [-4.283, 0.033, 9.695], [0.011, 0.028, 9.692], [-2.131, 1.533, 9.727], [-6.463, 1.537, 9.782], [-4.217, 4.538, 11.805], [-6.466, 3.125, 11.935], [-0.004, 4.62, 11.859], [-2.065, 2.888, 12.008], [-0.624, 2.094, 14.079], [-3.541, 2.253, 14.091], [-3.443, 5.553, 14.14], [-6.391, 2.149, 14.231], [-0.646, 5.509, 14.287], [-7.847, 3.88, 15.982], [-2.042, 3.855, 15.997], [-4.96, 3.848, 16.063], [-7.824, 0.65, 16.103], [-4.976, 0.714, 16.174], [-2.078, 0.75, 16.151], [-6.408, 5.289, 18.091], [-3.513, 5.306, 18.13], [-0.647, 5.306, 18.135], [-6.427, 2.308, 18.064], [-3.507, 2.32, 18.09], [-0.644, 2.304, 18.065], [-4.977, 3.793, 20.101], [-2.087, 3.8, 20.121], [-7.852, 3.804, 20.104], [-4.989, 0.758, 20.07], [-2.091, 0.753, 20.083], [-7.843, 0.749, 20.066], [-3.55, 2.237, 22.07], [-0.653, 2.247, 22.069], [-6.44, 2.253, 22.071], [-3.559, 5.36, 22.068], [-0.646, 5.37, 22.11], [-6.444, 5.36, 22.106]]}}], "notes_on_the_results": {"notes": ["the calculated gap is 0.2 to 0.4 eV narrower than the measured one"]}, "run_times": ["structure search with the learned potential PET-MAD, 8 runs (80 to 186 atoms): 432 to 728 s each on 16 vCPUs (AMD EPYC, Intel Xeon).", "r²SCAN relaxation in our DFT code, 3 runs (89 to 138 atoms): 103 to 247 s each on 16 vCPUs (Intel Xeon).", "r²SCAN single point in our DFT code (138 atoms): 638 s on 60 vCPUs (AMD EPYC).", "r²SCAN single point in our DFT code, 2 runs (138 to 186 atoms): 124 to 279 s each on 60 vCPUs (AMD EPYC, Intel Xeon).", "r²SCAN relaxation in our DFT code (186 atoms): 148 s on 60 vCPUs (AMD EPYC).", "r²SCAN single point in our DFT code (89 atoms): 107 s on 16 vCPUs (AMD EPYC)."]}